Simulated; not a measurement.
{"formula": "MgIrPdSn", "space_group": "F-43m", "property": "surface energy and work function", "of": {"face": "(1 0 0)", "termination": "half a plane of MgSn, with IrPd at 1.60 Å beneath it as cut"}, "method": {"name": "r²SCAN on a slab", "program": "dft", "known_error": "In our r²SCAN tests, work functions were 0.2 eV too low on average and up to 0.7 (37 faces of 16 crystals), and five elements' mean surface energies within 21% of measurement; compounds' are untested."}, "notes": ["The surface stress is rough: in our test on one face of a metal, it went from 0.8 to 1.9 N/m with the mesh and the thickness.", "The cut leaves half of one plane on each side, and a face that ends in a whole plane can have very different values.", "The cut breaks 19.7 Mg–Sn (3.19 Å), 9.8 Ir–Pd (3.19 Å), 9.8 Ir–Sn (2.76 Å), 9.8 Mg–Ir (2.76 Å), 9.8 Mg–Pd (2.76 Å) and 9.8 Pd–Sn (2.76 Å) bonds per nm², for the two new faces together.", "The slab is bare and stoichiometric. A learned potential (PET-OMat) chose its cut and starting positions, from which r²SCAN relaxed it. A reconstruction may have been missed, and no other thickness was tried.", "The values leave out spin–orbit coupling."], "values": {"surface_energy_J_per_m2": 1.51, "work_function_eV": 3.81, "tensile_surface_stress_averaged_over_directions_N_per_m": 2.4, "outer_atoms_move_out_from_slab_middle_A": {"Mg": -0.15, "Sn": -0.14}}, "structure": {"cell": {"a": 6.378}, "sites": [["Mg", "4a", 0, 0, 0], ["Ir", "4c", 0.25, 0.25, 0.25], ["Pd", "4d", 0.75, 0.75, 0.75], ["Sn", "4b", 0.5, 0.5, 0.5]], "relaxed_in": "r²SCAN", "starting_structure": "a calculated one from the Alexandria database", "slab": {"atoms": 40, "thickness_A": 15.9, "surface_cell": {"a": 6.38, "b": 6.38, "gamma": 90.0}}}, "ground_state": {"method": "r²SCAN", "program": "dft", "energy_above_hull_meV_per_atom": 41, "magnetic_order": "none"}, "run_times": {"this_property": ["The learned potential PET-OMat, first guess at the structure, which DFT may not use (4 atoms): 12 s on 4 vCPUs (AMD EPYC).", "The learned potential PET-OMat, screening and relaxations of candidate slabs, 3 runs (at most 112 atoms): from 29 s (1 face) to 71 s (8 faces) on 16 vCPUs, summing to 2.2 min.", "r²SCAN relaxation in a fixed cell, 4 runs (cell with vacuum, 4 steps): from 21 s (16 atoms, 64 k-points) to 2.0 min (40 atoms, 36 k-points) on 16 vCPUs (Intel Xeon), summing to 5.3 min.", "r²SCAN single point, 3 runs (cell with vacuum): from 98 s (28 atoms, 108 k-points) to 1.8 min (40 atoms, 81 k-points) on 16 vCPUs (Intel Xeon), summing to 5.2 min.", "r²SCAN single point, 5 runs: from 58 s (16 atoms, 144 k-points, cell with vacuum) to 4.3 min (8 atoms, 1,512 k-points) on 4 vCPUs (Intel Xeon), summing to 12 min.", "Together these used 4.2 vCPU-hours.", "These runs were for 4 cuts of its faces together."]}}